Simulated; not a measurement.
{"formula": "SrSnS2", "space_group": "Cm", "property": "band gap under pressure", "method": {"name": "r²SCAN+rVV10, from cells of slightly less and more volume with the shape and atoms relaxed, at 0 K", "program": "dft", "known_error": "In our tests of r²SCAN on nine mostly stiff crystals without moments, the gap's dE/d ln V was on average 1.0 eV from the measured one and its dE/dP 7 meV per GPa, though a soft crystal's error per GPa can be many times that."}, "notes": ["The slopes leave out spin–orbit coupling, which can change them."], "caution": "Some of these results are doubtful; see the notes after them.", "structure": {"cell": {"a": 5.958, "b": 5.909, "c": 5.965, "beta": 95.07}, "sites": [["Sr", "2a", 0, 0, 0], ["Sn", "2a", 0.517, 0, 0.4958], ["S", "2a", 0.0749, 0, 0.5029], ["S", "2a", 0.5035, 0, 0.06]], "relaxed_in": "r²SCAN+rVV10", "starting_structure": "a calculated one from the Alexandria database"}, "values": {"gap_slope_with_pressure_meV_per_GPa": null, "gap_slope_with_log_volume_eV": null, "least_direct_gap_slope_with_log_volume_eV": null, "hydrostatic_bulk_modulus_GPa": 33.0}, "ground_state": {"method": "r²SCAN+rVV10", "program": "dft", "energy_above_hull_meV_per_atom": 30, "band_gap_eV": 0.62, "band_gap_with_spin_orbit_eV": 0.63, "magnetic_order": "none"}, "notes_on_the_results": {"notes": ["With 2% less and more volume (steps of 0.02 in ln V), and the shape and atoms relaxed, the pressure changes by +0.69 and −0.63 GPa, which is a bulk modulus of 33.0 GPa. Each 1% of volume changes a by 0.30%, b by 0.27% and c by 0.29%, and the angles too.", "The r²SCAN+rVV10 gap changes by +54 meV when squeezed and by +7 meV when stretched. Those make no single slope. The squeezed side alone gives a dE/d ln V of −2.70 eV and the stretched side 0.37, and neither counts as a result.", "The least direct gap changes by +54 meV when squeezed and by +7 meV when stretched. Those make no single slope. The squeezed side alone gives a dE/d ln V of −2.70 eV and the stretched side 0.37, and neither counts as a result.", "Its elastic constants didn't settle whether the structure is mechanically stable, and these results are for it with its symmetry kept.", "The remaining notes are on the crystal's structure and ground state.", "The crystal lies 30 meV per atom above another structure of this formula, one built by analogy with a form of BaSnS₂, in space group P2_1/c.", "At its size, the gap in r²SCAN+rVV10 is typically 20 to 40% too narrow, by our tests, and can be under half the real one."]}, "run_times": {"this_property": ["r²SCAN+rVV10 relaxation in a fixed cell, 9 runs (4 atoms, 405 k-points): from 7 s (1 step) to 14 s (4 steps) on 16 vCPUs (AMD EPYC), summing to 92 s.", "r²SCAN+rVV10 single point with band energies, 3 runs (4 atoms): from 10 s (256 k-points, bands at 87 k-points) to 13 s (256 k-points, bands at 78 k-points) on 4 vCPUs (AMD EPYC), summing to 33 s.", "Together these used 27 vCPU-minutes."]}}